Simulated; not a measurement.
{"formula": "GeO2", "space_group": "Pbcn", "property": "Seebeck coefficient against doping and temperature", "of": {"carriers": "holes"}, "method": {"name": "Boltzmann equation at a constant relaxation time, on HSE06's bands with spin–orbit coupling, as our own script fitted them to its levels and r²SCAN's", "program": "The DFT code and BoltzTraP2 26.3.1"}, "notes": ["BoltzTraP2 interpolated the bands from 187 k-points that symmetry leaves distinct, and misses further points near the edges by about 3 meV.", "Each mass is that of one parabolic band with as many holes and the same conductivity or Seebeck coefficient.", "The values without an axis are for grains of all orientations side by side.", "While one sign of carrier conducts, the coefficient depends on how the relaxation time changes with energy, and not on its length. The second set of values has scattering in proportion to the density of states, which in doped crystals missed measurements by more, nearly always falling short, and sometimes had the wrong sign.", "Doping only moves the Fermi level in the static crystal's bands, which is crude at 10²¹ per cm³. Phonon drag and polarons are left out, and whether the crystal can be so doped or so heated isn't calculated.", "The remaining notes are on the crystal's structure and ground state.", "The gap in r²SCAN is typically 20 to 30% too narrow, by our tests."], "caution": "Some of these results are doubtful; see the notes after them.", "values": {"net_doping_per_cm3": [1e+18, 1e+19, 1e+20, 1e+21], "seebeck_coefficient_microvolt_per_K": {"300 K": [647, 449, 256, 102], "600 K": [780, 582, 386, 212], "900 K": [860, 661, 464, 275]}, "seebeck_coefficient_with_scattering_by_density_of_states_microvolt_per_K": {"300 K": [581, 384, 191, 26], "600 K": [684, 486, 290, 108], "900 K": [760, 562, 364, 177]}, "seebeck_coefficient_by_axis_microvolt_per_K": {"a": {"300 K": [638, 440, 246, 83], "600 K": [754, 556, 360, 184], "900 K": [836, 638, 440, 254]}, "b": {"300 K": [685, 487, 296, 161], "600 K": [856, 658, 462, 281], "900 K": [918, 721, 523, 328]}, "c": {"300 K": [706, 509, 318, 178], "600 K": [855, 657, 460, 271], "900 K": [899, 701, 503, 306]}}, "conductivity_over_relaxation_time_1e18_per_ohm_m_s": {"300 K": [0.016, 0.16, 1.5, 11], "600 K": [0.0098, 0.098, 0.96, 8.3], "900 K": [0.0074, 0.074, 0.73, 6.9]}, "conductivity_over_relaxation_time_by_axis_1e18_per_ohm_m_s": {"a": {"300 K": [0.041, 0.41, 3.9, 25], "600 K": [0.022, 0.22, 2.1, 17], "900 K": [0.015, 0.15, 1.4, 13]}, "b": {"300 K": [0.0023, 0.023, 0.23, 2.1], "600 K": [0.0023, 0.023, 0.23, 2.4], "900 K": [0.0024, 0.024, 0.24, 2.5]}, "c": {"300 K": [0.0045, 0.045, 0.45, 4.9], "600 K": [0.0052, 0.052, 0.52, 5.4], "900 K": [0.0051, 0.051, 0.51, 5.1]}}, "fermi_level_below_the_valence_band_top_eV": {"300 K": [-0.13, -0.07, -0.01, 0.08], "600 K": [-0.34, -0.22, -0.1, 0.03], "900 K": [-0.58, -0.4, -0.22, -0.04]}, "conductivity_mass_in_electron_masses": {"300 K": [1.8, 1.8, 1.9, 2.6], "600 K": [2.9, 2.9, 2.9, 3.4], "900 K": [3.8, 3.8, 3.8, 4.1]}, "seebeck_mass_in_electron_masses": {"300 K": [3.3, 3.3, 3.3, 3.7], "600 K": [4.6, 4.6, 4.7, 5.3], "900 K": [5.7, 5.7, 5.7, 6.0]}, "highest_power_factor_over_relaxation_time_1e10_W_per_m_K2_s": {"300 K": 12, "600 K": 37, "900 K": 52}, "doping_at_that_power_factor_per_cm3": {"300 K": 4e+20, "600 K": 1e+21, "900 K": 1e+21}, "seebeck_coefficient_at_that_power_factor_microvolt_per_K": {"300 K": 157, "600 K": 212, "900 K": 275}, "gap_of_these_bands_eV": 3.98}, "structure": {"cell": {"a": 4.31, "b": 5.326, "c": 4.771}, "sites": [["Ge", "4c", 0, 0.1578, 0.25], ["O", "8d", 0.2319, 0.1133, 0.5794]], "relaxed_in": "r²SCAN", "starting_structure": "a calculated one from the Materials Project"}, "ground_state": {"method": "r²SCAN", "program": "dft", "energy_above_hull_meV_per_atom": 36, "magnetic_order": "none"}, "notes_on_the_results": {"notes": ["The bands are r²SCAN's, corrected by a fit to HSE06's own levels at 46 k-points. Near the edges the fit misses a point that is left out of it by about 6 meV, on average.", "The bands have a gap of 3.98 eV, against a gap of 2.81 eV in r²SCAN with spin–orbit coupling.", "Within 0.3 eV of their top, the valence bands have maxima at Γ (one valley), at the zone-boundary point k = (0, 0.5, 0) (one valley, 0.13 eV lower), at a point near k = (0.36, 0, 0.01) (2 valleys, 0.13 eV lower), at Γ (one valley, 0.18 eV lower) and further off at other points. Here k is in the reciprocal axes of the conventional cell. Valleys with a barrier of under 15 meV between them count as one.", "The highest power factor is sought among the dopings of 10¹⁷ to 10²¹ per cm³ that give the coefficient the carriers' own sign, and leave the Fermi level within 0.5 eV of the gap. At 600 and 900 K it is still rising at one of those limits.", "The remaining notes are on the crystal's structure and ground state.", "The crystal lies 36 meV per atom above another structure of this formula, one from the Materials Project in space group P4_2/mnm."], "on_the_method": {"known_error": "In our only tests with gaps over 1 eV in r²SCAN, on three oxides and TiCoSb, whose gaps reach 2.2 eV, it fell short of all 14 measured coefficients, typically by a third."}}, "run_times": {"this_property": ["r²SCAN+SOC single point with band energies, 6 runs (12 atoms, 96 k-points): from 8 s (bands at 12 k-points) to 14 s (bands at 83 k-points) on 16 vCPUs (AMD EPYC), summing to 65 s.", "Gaussian-process model of a hybrid's correction to the bands, 3 runs: 1 s each on 4 vCPUs (AMD EPYC), summing to 3 s.", "HSE06+SOC single point with band energies, 2 runs (12 atoms, 36 k-points, light settings): 56 s (bands at 15 k-points) and 77 s (bands at 19 k-points) on 16 vCPUs (AMD EPYC).", "BoltzTraP2, band interpolation and Boltzmann transport (12 atoms, 7 bands, 187 irreducible k-points): 5 s on 4 vCPUs (AMD EPYC).", "BoltzTraP2, band interpolation and search for valleys (12 atoms, 7 bands, 187 irreducible k-points): 3 s on 4 vCPUs (AMD EPYC).", "Together these used 54 vCPU-minutes."]}}